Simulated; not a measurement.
{"formula": "Ag2HgSiSe2S2", "space_group": "C2", "property": "electric field gradients and quadrupole couplings", "method": {"name": "r²SCAN", "program": "dft", "known_error": "These runs use's own PAW data, which differ from the ground state's."}, "notes": ["The gradients are for atoms at rest. Vzz is the tensor's principal value of largest size. A coupling is the size of eQVzz/h, for the isotope's tabulated quadrupole moment Q (Stone, IAEA, INDC(NDS)-0833, 2021).", "Spin–orbit coupling is left out, which can move the gradients at and beside Hg. In our tests it moved some heavy elements' by next to nothing, and Bi's in Bi₂Se₃ by over half.", "We haven't compared a gradient at Hg with measurement, so the known error doesn't cover it.", "The remaining notes are on the crystal's structure and ground state.", "r²SCAN puts Cu's and Ag's filled d levels too high, so such a compound's gap is typically 0.6 to 1.1 eV too narrow, and can close."], "caution": "Some of these results are doubtful; see the notes after them.", "structure": {"cell": {"a": 13.01, "b": 5.686, "c": 5.719, "beta": 115.34}, "sites": [["Ag", "4c", 0.2474, 0, 0.2932], ["Hg", "2a", 0, 0.567, 0], ["Si", "2b", 0, 0.0476, 0.5], ["Se", "4c", 0.1254, 0.8135, 0.8263], ["S", "4c", 0.1044, 0.2489, 0.3724]], "relaxed_in": "r²SCAN", "starting_structure": "a calculated one from the Open Quantum Materials Database"}, "values": {"sites": {"Ag": {"Vzz_1e21_V_per_m2": -6.77, "asymmetry": 0.42}, "Hg": {"Vzz_1e21_V_per_m2": 23.5, "asymmetry": 0.46, "Vzz_axis": "at 77° to its shortest bond (to Se)", "isotope": "201Hg", "quadrupole_coupling_size_MHz": 220, "highest_NQR_line_MHz": 114}, "Si": {"Vzz_1e21_V_per_m2": -1.05, "asymmetry": 0.59}, "Se": {"Vzz_1e21_V_per_m2": -23.4, "asymmetry": 0.84}, "S": {"Vzz_1e21_V_per_m2": 9.92, "asymmetry": 0.73, "isotope": "33S", "quadrupole_coupling_size_MHz": 16.7, "highest_NQR_line_MHz": 9.03}}}, "ground_state": {"method": "r²SCAN", "program": "dft", "energy_above_hull_meV_per_atom": 37, "magnetic_order": "none"}, "notes_on_the_results": {"notes": ["Where the asymmetry is near 1, Vzz's sign and axis say little."]}, "run_times": {"this_property": ["r²SCAN single point with electric field gradients (8 atoms, 200 k-points): 54 s on 4 vCPUs (Intel Xeon)."]}}